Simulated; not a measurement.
{"material": "amorphous Zr₀.₆Y₀.₄O₁.₈ on GaN", "family": "amorphous insulators on GaN and silicon carbide", "design": {"channel": "GaN", "host": "Zr", "guest": "Y", "share": 0.4, "nitrogen": 0}, "what": "one periodic stack of amorphous Zr₀.₆Y₀.₄O₁.₈ and GaN(0001), with two interfaces", "formula": "Ga120Y14Zr21H18N120O72", "method": "Quenched from the melt with the learned potential PET-MAD, and partly relaxed in r²SCAN with the channel's inner planes held. The barriers use this stack's line-up, HSE06 edges for the channel, and dielectric-dependent PBE0 edges for the vibrating glass. The channel is two mirrored halves, whose backs are capped with hydrogen and face each other across a gap.", "check_against_measurements": {"summary": "Barriers for holes were compared with 18 photoemission values from three groups, mostly of simple oxides on GaN. A change of insulator within one group's values was 0.63 eV off, against 1.03 eV for predicting no change, but among the metal oxides alone it was hardly better than predicting no change. Barriers for electrons failed the same check (1.6 eV off, no better than no change), and oxynitrides, the interface's own dipole and the other properties are unchecked.", "properties": {"barrier for holes": {"bar": "missed, with an error in a change of 0.63 eV, where 0.5 was allowed and predicting no change gives 1.03", "least_change_taken_as_resolved": "0.65 eV"}}, "failed": {"barrier for electrons": "an error in a change of 1.63 eV, against a bar of 0.50 and 1.60 for predicting no change"}}, "caveats": ["The hybrid's gaps of these glasses can miss those of real films by about 2 eV either way. Silica's is 9.9 eV against a measured 8.9 (Afanas'ev and Stesmans, 2000), and MgO's barriers on GaN are 2.3 eV for holes and 0.1 for electrons, against a measured 1.2 and 2.8 (Supardan and colleagues, 2019)."], "caution": "Some of these results are doubtful; see the notes after them.", "against_photoemission": "This very pair wasn't compared. In the check's ZrO₂ on GaN, the insulator's conduction edge over the channel's valence edge is 0.32 eV below one group's measured value, and the barrier for holes is 0.75 eV above one group's measured value. This design may miss by another amount.", "quench_ps": 13.8, "barriers_ev": {"electrons": 1.269, "holes": 1.266}, "r2scan_gap_at_one_k_point_ev": 2.416, "largest_force_left_ev_angstrom": 0.057, "structure_from_learned_potential": {"lattice_angstrom": [[9.567, 5.524, 0.0], [-9.567, 5.524, 0.0], [0.0, 0.0, 44.917]], "sites_fractional": [["Ga", 0.0009, 0.5015, 0.6237], ["Ga", 0.1681, 0.8337, 0.6228], ["Ga", 0.0022, 0.0018, 0.6234], ["Ga", 0.1722, 0.3347, 0.6258], ["Ga", 0.3297, 0.6646, 0.6233], ["Ga", 0.339, 0.169, 0.6234], ["Ga", 0.5003, 0.5003, 0.6257], ["Ga", 0.661, 0.8293, 0.6232], ["Ga", 0.4973, 0.9952, 0.6245], ["Ga", 0.6683, 0.338, 0.627], ["Ga", 0.8386, 0.6696, 0.6241], ["Ga", 0.8348, 0.1672, 0.6265], ["N", 0.1652, 0.6666, 0.6091], ["N", 0.3351, 0.0002, 0.6096], ["N", 0.1692, 0.1685, 0.6104], ["N", 0.3353, 0.4996, 0.6104], ["N", 0.4974, 0.8314, 0.6089], ["N", 0.5038, 0.3365, 0.6105], ["N", 0.6683, 0.6649, 0.6107], ["N", 0.8325, 0.9996, 0.6113], ["N", 0.6669, 0.168, 0.6124], ["N", 0.8335, 0.5002, 0.6104], ["N", 0.001, 0.8356, 0.6095], ["N", 0.0029, 0.3329, 0.6115], ["Ga", 0.1665, 0.6666, 0.5662], ["Ga", 0.3339, 0.0001, 0.5665], ["Ga", 0.1672, 0.1674, 0.5669], ["Ga", 0.3338, 0.4996, 0.567], ["Ga", 0.4995, 0.8333, 0.5662], ["Ga", 0.5012, 0.3342, 0.5671], ["Ga", 0.6666, 0.6658, 0.5671], ["Ga", 0.8332, 0.0004, 0.5672], ["Ga", 0.6668, 0.1673, 0.568], ["Ga", 0.8328, 0.4995, 0.567], ["Ga", 0.9998, 0.8334, 0.5663], ["Ga", 0.0005, 0.333, 0.5675], ["N", 0.0, 0.5, 0.5526], ["N", 0.1667, 0.8333, 0.5526], ["N", 0.0, 0.0, 0.5526], ["N", 0.1667, 0.3333, 0.5526], ["N", 0.3333, 0.6667, 0.5526], ["N", 0.3333, 0.1667, 0.5526], ["N", 0.5, 0.5, 0.5526], ["N", 0.6667, 0.8333, 0.5526], ["N", 0.5, 0.0, 0.5526], ["N", 0.6667, 0.3333, 0.5526], ["N", 0.8333, 0.6667, 0.5526], ["N", 0.8333, 0.1667, 0.5526], ["Ga", 0.0, 0.5, 0.509], ["Ga", 0.1667, 0.8333, 0.509], ["Ga", 0.0, 0.0, 0.509], ["Ga", 0.1667, 0.3333, 0.509], ["Ga", 0.3333, 0.6667, 0.509], ["Ga", 0.3333, 0.1667, 0.509], ["Ga", 0.5, 0.5, 0.509], ["Ga", 0.6667, 0.8333, 0.509], ["Ga", 0.5, 0.0, 0.509], ["Ga", 0.6667, 0.3333, 0.509], ["Ga", 0.8333, 0.6667, 0.509], ["Ga", 0.8333, 0.1667, 0.509], ["N", 0.1667, 0.6667, 0.4948], ["N", 0.3333, 1.0, 0.4948], ["N", 0.1667, 0.1667, 0.4948], ["N", 0.3333, 0.5, 0.4948], ["N", 0.5, 0.8333, 0.4948], ["N", 0.5, 0.3333, 0.4948], ["N", 0.6667, 0.6667, 0.4948], ["N", 0.8333, 1.0, 0.4948], ["N", 0.6667, 0.1667, 0.4948], ["N", 0.8333, 0.5, 0.4948], ["N", 0.0, 0.8333, 0.4948], ["N", 1.0, 0.3333, 0.4948], ["Ga", 0.1667, 0.6667, 0.4512], ["Ga", 0.3333, 1.0, 0.4512], ["Ga", 0.1667, 0.1667, 0.4512], ["Ga", 0.3333, 0.5, 0.4512], ["Ga", 0.5, 0.8333, 0.4512], ["Ga", 0.5, 0.3333, 0.4512], ["Ga", 0.6667, 0.6667, 0.4512], ["Ga", 0.8333, 1.0, 0.4512], ["Ga", 0.6667, 0.1667, 0.4512], ["Ga", 0.8333, 0.5, 0.4512], ["Ga", 0.0, 0.8333, 0.4512], ["Ga", 1.0, 0.3333, 0.4512], ["N", 0.0, 0.5, 0.4369], ["N", 0.1667, 0.8333, 0.4369], ["N", 0.0, 0.0, 0.4369], ["N", 0.1667, 0.3333, 0.4369], ["N", 0.3333, 0.6667, 0.4369], ["N", 0.3333, 0.1667, 0.4369], ["N", 0.5, 0.5, 0.4369], ["N", 0.6667, 0.8333, 0.4369], ["N", 0.5, 0.0, 0.4369], ["N", 0.6667, 0.3333, 0.4369], ["N", 0.8333, 0.6667, 0.4369], ["N", 0.8333, 0.1667, 0.4369], ["Ga", 0.0, 0.5, 0.3934], ["Ga", 0.1667, 0.8333, 0.3934], ["Ga", 0.0, 0.0, 0.3934], ["Ga", 0.1667, 0.3333, 0.3934], ["Ga", 0.3333, 0.6667, 0.3934], ["Ga", 0.3333, 0.1667, 0.3934], ["Ga", 0.5, 0.5, 0.3934], ["Ga", 0.6667, 0.8333, 0.3934], ["Ga", 0.5, 0.0, 0.3934], ["Ga", 0.6667, 0.3333, 0.3934], ["Ga", 0.8333, 0.6667, 0.3934], ["Ga", 0.8333, 0.1667, 0.3934], ["N", 0.1667, 0.6667, 0.3791], ["N", 0.3333, 1.0, 0.3791], ["N", 0.1667, 0.1667, 0.3791], ["N", 0.3333, 0.5, 0.3791], ["N", 0.5, 0.8333, 0.3791], ["N", 0.5, 0.3333, 0.3791], ["N", 0.6667, 0.6667, 0.3791], ["N", 0.8333, 1.0, 0.3791], ["N", 0.6667, 0.1667, 0.3791], ["N", 0.8333, 0.5, 0.3791], ["N", 0.0, 0.8333, 0.3791], ["N", 1.0, 0.3333, 0.3791], ["H", 0.3333, 1.0, 0.3564], ["H", 0.1667, 0.1667, 0.3564], ["H", 0.3333, 0.5, 0.3564], ["H", 0.5, 0.8333, 0.3564], ["H", 0.6667, 0.6667, 0.3564], ["H", 0.6667, 0.1667, 0.3564], ["H", 0.8333, 0.5, 0.3564], ["H", 0.0, 0.8333, 0.3564], ["H", 1.0, 0.3333, 0.3564], ["Ga", 0.9954, 0.4975, 0.0003], ["Ga", 0.164, 0.8319, 0.001], ["Ga", 0.0002, 0.9976, 0.0018], ["Ga", 0.164, 0.3363, 0.9985], ["Ga", 0.332, 0.6679, 0.0003], ["Ga", 0.3296, 0.1708, 1.0], ["Ga", 0.4984, 0.5014, 0.0012], ["Ga", 0.6604, 0.8324, 0.0005], ["Ga", 0.4974, 0.0035, 0.0018], ["Ga", 0.666, 0.3345, 0.0002], ["Ga", 0.8297, 0.6667, 0.9969], ["Ga", 0.8325, 0.1677, 0.0015], ["N", 0.163, 0.6644, 0.0144], ["N", 0.328, 0.0022, 0.0142], ["N", 0.164, 0.1696, 0.0139], ["N", 0.3297, 0.5011, 0.0146], ["N", 0.496, 0.8353, 0.015], ["N", 0.4989, 0.3333, 0.0147], ["N", 0.6669, 0.6687, 0.0138], ["N", 0.8316, 0.9988, 0.0143], ["N", 0.6664, 0.1686, 0.0149], ["N", 0.831, 0.502, 0.0134], ["N", 0.996, 0.8287, 0.0147], ["N", 0.9992, 0.3345, 0.0147], ["Ga", 0.1664, 0.6662, 0.0578], ["Ga", 0.3323, 0.0003, 0.0578], ["Ga", 0.1667, 0.1677, 0.0576], ["Ga", 0.3325, 0.5, 0.0577], ["Ga", 0.4994, 0.8332, 0.0581], ["Ga", 0.5, 0.3332, 0.0578], ["Ga", 0.6677, 0.6672, 0.0574], ["Ga", 0.833, 0.9996, 0.0578], ["Ga", 0.6671, 0.1674, 0.0581], ["Ga", 0.8332, 0.5009, 0.0572], ["Ga", 0.9989, 0.8317, 0.0578], ["Ga", 0.0007, 0.3339, 0.0579], ["N", 0.0, 0.5, 0.0721], ["N", 0.1667, 0.8333, 0.0721], ["N", 0.0, 0.0, 0.0721], ["N", 0.1667, 0.3333, 0.0721], ["N", 0.3333, 0.6667, 0.0721], ["N", 0.3333, 0.1667, 0.0721], ["N", 0.5, 0.5, 0.0721], ["N", 0.6667, 0.8333, 0.0721], ["N", 0.5, 0.0, 0.0721], ["N", 0.6667, 0.3333, 0.0721], ["N", 0.8333, 0.6667, 0.0721], ["N", 0.8333, 0.1667, 0.0721], ["Ga", 0.0, 0.5, 0.1156], ["Ga", 0.1667, 0.8333, 0.1156], ["Ga", 0.0, 0.0, 0.1156], ["Ga", 0.1667, 0.3333, 0.1156], ["Ga", 0.3333, 0.6667, 0.1156], ["Ga", 0.3333, 0.1667, 0.1156], ["Ga", 0.5, 0.5, 0.1156], ["Ga", 0.6667, 0.8333, 0.1156], ["Ga", 0.5, 0.0, 0.1156], ["Ga", 0.6667, 0.3333, 0.1156], ["Ga", 0.8333, 0.6667, 0.1156], ["Ga", 0.8333, 0.1667, 0.1156], ["N", 0.1667, 0.6667, 0.1299], ["N", 0.3333, 1.0, 0.1299], ["N", 0.1667, 0.1667, 0.1299], ["N", 0.3333, 0.5, 0.1299], ["N", 0.5, 0.8333, 0.1299], ["N", 0.5, 0.3333, 0.1299], ["N", 0.6667, 0.6667, 0.1299], ["N", 0.8333, 1.0, 0.1299], ["N", 0.6667, 0.1667, 0.1299], ["N", 0.8333, 0.5, 0.1299], ["N", 0.0, 0.8333, 0.1299], ["N", 1.0, 0.3333, 0.1299], ["Ga", 0.1667, 0.6667, 0.1735], ["Ga", 0.3333, 1.0, 0.1735], ["Ga", 0.1667, 0.1667, 0.1735], ["Ga", 0.3333, 0.5, 0.1735], ["Ga", 0.5, 0.8333, 0.1735], ["Ga", 0.5, 0.3333, 0.1735], ["Ga", 0.6667, 0.6667, 0.1735], ["Ga", 0.8333, 1.0, 0.1735], ["Ga", 0.6667, 0.1667, 0.1735], ["Ga", 0.8333, 0.5, 0.1735], ["Ga", 0.0, 0.8333, 0.1735], ["Ga", 1.0, 0.3333, 0.1735], ["N", 0.0, 0.5, 0.1877], ["N", 0.1667, 0.8333, 0.1877], ["N", 0.0, 0.0, 0.1877], ["N", 0.1667, 0.3333, 0.1877], ["N", 0.3333, 0.6667, 0.1877], ["N", 0.3333, 0.1667, 0.1877], ["N", 0.5, 0.5, 0.1877], ["N", 0.6667, 0.8333, 0.1877], ["N", 0.5, 0.0, 0.1877], ["N", 0.6667, 0.3333, 0.1877], ["N", 0.8333, 0.6667, 0.1877], ["N", 0.8333, 0.1667, 0.1877], ["Ga", 0.0, 0.5, 0.2313], ["Ga", 0.1667, 0.8333, 0.2313], ["Ga", 0.0, 0.0, 0.2313], ["Ga", 0.1667, 0.3333, 0.2313], ["Ga", 0.3333, 0.6667, 0.2313], ["Ga", 0.3333, 0.1667, 0.2313], ["Ga", 0.5, 0.5, 0.2313], ["Ga", 0.6667, 0.8333, 0.2313], ["Ga", 0.5, 0.0, 0.2313], ["Ga", 0.6667, 0.3333, 0.2313], ["Ga", 0.8333, 0.6667, 0.2313], ["Ga", 0.8333, 0.1667, 0.2313], ["N", 0.1667, 0.6667, 0.2455], ["N", 0.3333, 1.0, 0.2455], ["N", 0.1667, 0.1667, 0.2455], ["N", 0.3333, 0.5, 0.2455], ["N", 0.5, 0.8333, 0.2455], ["N", 0.5, 0.3333, 0.2455], ["N", 0.6667, 0.6667, 0.2455], ["N", 0.8333, 1.0, 0.2455], ["N", 0.6667, 0.1667, 0.2455], ["N", 0.8333, 0.5, 0.2455], ["N", 0.0, 0.8333, 0.2455], ["N", 1.0, 0.3333, 0.2455], ["H", 0.3333, 1.0, 0.2682], ["H", 0.1667, 0.1667, 0.2682], ["H", 0.3333, 0.5, 0.2682], ["H", 0.5, 0.8333, 0.2682], ["H", 0.6667, 0.6667, 0.2682], ["H", 0.6667, 0.1667, 0.2682], ["H", 0.8333, 0.5, 0.2682], ["H", 0.0, 0.8333, 0.2682], ["H", 1.0, 0.3333, 0.2682], ["O", 0.3066, 0.7761, 0.9021], ["Y", 0.8154, 0.9133, 0.6927], ["O", 0.4742, 0.0614, 0.8469], ["Zr", 0.1533, 0.6472, 0.9347], ["O", 0.5012, 0.4903, 0.6675], ["O", 0.2027, 0.0186, 0.8494], ["O", 0.6957, 0.3374, 0.7769], ["Y", 0.9909, 0.2548, 0.8262], ["O", 0.6364, 0.8104, 0.6637], ["O", 0.2771, 0.7715, 0.7817], ["O", 0.6739, 0.3532, 0.6687], ["O", 0.1663, 0.0163, 0.7803], ["O", 0.9218, 0.0359, 0.7341], ["O", 0.855, 0.6727, 0.666], ["Zr", 0.3394, 0.3858, 0.7002], ["O", 0.9959, 0.1709, 0.9084], ["O", 0.4861, 0.06, 0.9024], ["O", 0.526, 0.3653, 0.9123], ["Zr", 0.7618, 0.8933, 0.8675], ["O", 0.6313, 0.9046, 0.7759], ["O", 0.1642, 0.3448, 0.957], ["O", 0.1284, 0.4868, 0.9076], ["O", 0.1133, 0.4808, 0.8395], ["Y", 0.723, 0.4321, 0.8234], ["O", 0.3687, 0.285, 0.7745], ["O", 0.4022, 0.5321, 0.8438], ["Y", 0.4954, 0.8705, 0.9327], ["O", 0.8537, 0.1748, 0.9608], ["O", 0.0806, 0.5572, 0.7208], ["Zr", 0.4921, 0.1897, 0.9371], ["O", 0.0067, 0.5131, 0.6648], ["O", 0.148, 0.8089, 0.9596], ["O", 0.6087, 0.5509, 0.7903], ["O", 0.2701, 0.2698, 0.8903], ["O", 0.3439, 0.7921, 0.7243], ["O", 0.1952, 0.2582, 0.8117], ["O", 0.6592, 0.9652, 0.7135], ["Zr", 0.7791, 0.0717, 0.7516], ["Y", 0.286, 0.9314, 0.7505], ["O", 0.4787, 0.3402, 0.8335], ["O", 0.6631, 0.3292, 0.9587], ["Zr", 0.1265, 0.6265, 0.811], ["O", 0.9527, 0.0604, 0.8512], ["Y", 0.1228, 0.1776, 0.7602], ["O", 0.2842, 0.7789, 0.8427], ["O", 0.4262, 0.6067, 0.7181], ["O", 0.9308, 0.1849, 0.7819], ["Y", 0.2828, 0.5926, 0.8723], ["Zr", 0.4068, 0.4518, 0.8047], ["O", 0.2389, 0.1779, 0.7178], ["Zr", 0.6627, 0.1283, 0.8706], ["Zr", 0.0243, 0.6715, 0.6923], ["O", 0.0121, 0.0036, 0.6656], ["Y", 0.7752, 0.4831, 0.9185], ["O", 0.8251, 0.2573, 0.7279], ["O", 0.3271, 0.6916, 0.9593], ["O", 0.687, 0.9716, 0.9003], ["O", 0.3206, 0.6642, 0.6636], ["Zr", 0.1813, 0.022, 0.6862], ["O", 0.8409, 0.174, 0.668], ["O", 0.8357, 0.6668, 0.9551], ["Y", 0.0178, 0.3544, 0.6927], ["O", 0.4189, 0.5475, 0.9031], ["Zr", 0.3085, 0.9364, 0.8745], ["O", 0.7831, 0.267, 0.8402], ["Zr", 0.6846, 0.5359, 0.6924], ["O", 0.4812, 0.4979, 0.9615], ["O", 0.5271, 0.4086, 0.7227], ["O", 0.1855, 0.3827, 0.7288], ["O", 0.3425, 0.1638, 0.6641], ["O", 0.491, 0.0257, 0.9611], ["Y", 0.8396, 0.9936, 0.9381], ["O", 0.7922, 0.2879, 0.9054], ["O", 0.9321, 0.5786, 0.8032], ["O", 0.9924, 0.4839, 0.9582], ["O", 0.389, 0.59, 0.7779], ["O", 0.1832, 0.9704, 0.9052], ["Zr", 0.3406, 0.3866, 0.9329], ["O", 0.9987, 0.9701, 0.9611], ["Zr", 0.5213, 0.2708, 0.7543], ["Zr", 0.2997, 0.1299, 0.8121], ["O", 0.4954, 0.9742, 0.6657], ["O", 0.4802, 0.1131, 0.7272], ["O", 0.1129, 0.8605, 0.7179], ["O", 0.1004, 0.495, 0.7775], ["O", 0.654, 0.9686, 0.8434], ["Zr", 0.1054, 0.0885, 0.8829], ["O", 0.998, 0.6616, 0.9106], ["O", 0.1564, 0.8387, 0.6637], ["O", 0.8439, 0.5491, 0.7185], ["O", 0.1886, 0.3424, 0.6678], ["O", 0.7122, 0.4877, 0.8704], ["Zr", 0.2619, 0.5997, 0.7451], ["O", 0.6469, 0.8511, 0.9602], ["O", 0.4322, 0.0797, 0.7876], ["O", 0.3371, 0.1954, 0.958], ["Y", 0.6451, 0.1569, 0.6912], ["Zr", 0.5208, 0.4782, 0.8726], ["Zr", 0.0084, 0.8282, 0.9324], ["O", 0.908, 0.8982, 0.9013], ["Y", 0.9017, 0.456, 0.7556], ["O", 0.6571, 0.6953, 0.8654], ["Zr", 0.9695, 0.3156, 0.9284], ["Y", 0.5999, 0.6917, 0.7566], ["O", 0.7193, 0.7131, 0.7161], ["Zr", 0.4673, 0.7963, 0.6892], ["Y", 0.4801, 0.9203, 0.8098]]}, "structure_after_r2scan": {"lattice_angstrom": [[9.567, 5.524, 0.0], [-9.567, 5.524, 0.0], [0.0, 0.0, 44.917]], "sites_fractional": [["Ga", 0.0016, 0.502, 0.6238], ["Ga", 0.1687, 0.834, 0.6228], ["Ga", 0.0028, 0.0019, 0.6234], ["Ga", 0.1728, 0.3352, 0.6259], ["Ga", 0.3309, 0.6653, 0.6233], ["Ga", 0.3391, 0.169, 0.6233], ["Ga", 0.5007, 0.5004, 0.6257], ["Ga", 0.6618, 0.8297, 0.6233], ["Ga", 0.4982, 0.9957, 0.6246], ["Ga", 0.6689, 0.3385, 0.6269], ["Ga", 0.839, 0.6696, 0.624], ["Ga", 0.8354, 0.1676, 0.6266], ["N", 0.1661, 0.6671, 0.6091], ["N", 0.3358, 0.0004, 0.6096], ["N", 0.1695, 0.1688, 0.6104], ["N", 0.3359, 0.5, 0.6104], ["N", 0.4984, 0.8321, 0.609], ["N", 0.5041, 0.3368, 0.6104], ["N", 0.6688, 0.6652, 0.6107], ["N", 0.8333, 0.0, 0.6113], ["N", 0.6676, 0.1685, 0.6123], ["N", 0.8343, 0.5007, 0.6103], ["N", 0.0016, 0.8358, 0.6094], ["N", 0.0036, 0.3335, 0.6116], ["Ga", 0.1666, 0.6667, 0.5663], ["Ga", 0.334, 0.0001, 0.5666], ["Ga", 0.1672, 0.1675, 0.5669], ["Ga", 0.3338, 0.4997, 0.5671], ["Ga", 0.4996, 0.8334, 0.5663], ["Ga", 0.5013, 0.3344, 0.5671], ["Ga", 0.6667, 0.6659, 0.5671], ["Ga", 0.8332, 0.0004, 0.5673], ["Ga", 0.6669, 0.1674, 0.568], ["Ga", 0.833, 0.4997, 0.567], ["Ga", 0.9999, 0.8334, 0.5664], ["Ga", 0.0007, 0.3331, 0.5676], ["N", 0.0, 0.5, 0.5526], ["N", 0.1667, 0.8333, 0.5526], ["N", 0.0, 0.0, 0.5526], ["N", 0.1667, 0.3333, 0.5526], ["N", 0.3333, 0.6667, 0.5526], ["N", 0.3333, 0.1667, 0.5526], ["N", 0.5, 0.5, 0.5526], ["N", 0.6667, 0.8333, 0.5526], ["N", 0.5, 0.0, 0.5526], ["N", 0.6667, 0.3333, 0.5526], ["N", 0.8333, 0.6667, 0.5526], ["N", 0.8333, 0.1667, 0.5526], ["Ga", 0.0, 0.5, 0.509], ["Ga", 0.1667, 0.8333, 0.509], ["Ga", 0.0, 0.0, 0.509], ["Ga", 0.1667, 0.3333, 0.509], ["Ga", 0.3333, 0.6667, 0.509], ["Ga", 0.3333, 0.1667, 0.509], ["Ga", 0.5, 0.5, 0.509], ["Ga", 0.6667, 0.8333, 0.509], ["Ga", 0.5, 0.0, 0.509], ["Ga", 0.6667, 0.3333, 0.509], ["Ga", 0.8333, 0.6667, 0.509], ["Ga", 0.8333, 0.1667, 0.509], ["N", 0.1667, 0.6667, 0.4948], ["N", 0.3333, 1.0, 0.4948], ["N", 0.1667, 0.1667, 0.4948], ["N", 0.3333, 0.5, 0.4948], ["N", 0.5, 0.8333, 0.4948], ["N", 0.5, 0.3333, 0.4948], ["N", 0.6667, 0.6667, 0.4948], ["N", 0.8333, 1.0, 0.4948], ["N", 0.6667, 0.1667, 0.4948], ["N", 0.8333, 0.5, 0.4948], ["N", 0.0, 0.8333, 0.4948], ["N", 1.0, 0.3333, 0.4948], ["Ga", 0.1667, 0.6667, 0.4512], ["Ga", 0.3333, 1.0, 0.4512], ["Ga", 0.1667, 0.1667, 0.4512], ["Ga", 0.3333, 0.5, 0.4512], ["Ga", 0.5, 0.8333, 0.4512], ["Ga", 0.5, 0.3333, 0.4512], ["Ga", 0.6667, 0.6667, 0.4512], ["Ga", 0.8333, 1.0, 0.4512], ["Ga", 0.6667, 0.1667, 0.4512], ["Ga", 0.8333, 0.5, 0.4512], ["Ga", 0.0, 0.8333, 0.4512], ["Ga", 1.0, 0.3333, 0.4512], ["N", 0.0, 0.5, 0.4369], ["N", 0.1667, 0.8333, 0.4369], ["N", 0.0, 0.0, 0.4369], ["N", 0.1667, 0.3333, 0.4369], ["N", 0.3333, 0.6667, 0.4369], ["N", 0.3333, 0.1667, 0.4369], ["N", 0.5, 0.5, 0.4369], ["N", 0.6667, 0.8333, 0.4369], ["N", 0.5, 0.0, 0.4369], ["N", 0.6667, 0.3333, 0.4369], ["N", 0.8333, 0.6667, 0.4369], ["N", 0.8333, 0.1667, 0.4369], ["Ga", 0.0, 0.5, 0.3934], ["Ga", 0.1667, 0.8333, 0.3934], ["Ga", 0.0, 0.0, 0.3934], ["Ga", 0.1667, 0.3333, 0.3934], ["Ga", 0.3333, 0.6667, 0.3934], ["Ga", 0.3333, 0.1667, 0.3934], ["Ga", 0.5, 0.5, 0.3934], ["Ga", 0.6667, 0.8333, 0.3934], ["Ga", 0.5, 0.0, 0.3934], ["Ga", 0.6667, 0.3333, 0.3934], ["Ga", 0.8333, 0.6667, 0.3934], ["Ga", 0.8333, 0.1667, 0.3934], ["N", 0.1667, 0.6667, 0.3791], ["N", 0.3333, 1.0, 0.3791], ["N", 0.1667, 0.1667, 0.3791], ["N", 0.3333, 0.5, 0.3791], ["N", 0.5, 0.8333, 0.3791], ["N", 0.5, 0.3333, 0.3791], ["N", 0.6667, 0.6667, 0.3791], ["N", 0.8333, 1.0, 0.3791], ["N", 0.6667, 0.1667, 0.3791], ["N", 0.8333, 0.5, 0.3791], ["N", 0.0, 0.8333, 0.3791], ["N", 1.0, 0.3333, 0.3791], ["H", 0.3333, 1.0, 0.3564], ["H", 0.1667, 0.1667, 0.3564], ["H", 0.3333, 0.5, 0.3564], ["H", 0.5, 0.8333, 0.3564], ["H", 0.6667, 0.6667, 0.3564], ["H", 0.6667, 0.1667, 0.3564], ["H", 0.8333, 0.5, 0.3564], ["H", 0.0, 0.8333, 0.3564], ["H", 1.0, 0.3333, 0.3564], ["Ga", 0.9961, 0.4962, 0.0001], ["Ga", 0.1648, 0.8306, 0.0007], ["Ga", 0.0012, 0.9963, 0.0015], ["Ga", 0.1653, 0.3352, 0.9985], ["Ga", 0.3327, 0.6669, 0.0003], ["Ga", 0.3306, 0.1695, 0.9998], ["Ga", 0.4991, 0.5002, 0.0008], ["Ga", 0.6615, 0.8314, 0.0005], ["Ga", 0.4984, 0.0025, 0.0019], ["Ga", 0.6665, 0.3334, 0.0001], ["Ga", 0.8306, 0.6655, 0.9968], ["Ga", 0.8338, 0.1665, 0.0013], ["N", 0.1636, 0.6633, 0.0143], ["N", 0.3288, 0.0011, 0.0142], ["N", 0.1649, 0.1684, 0.0138], ["N", 0.331, 0.5003, 0.0144], ["N", 0.4969, 0.8344, 0.015], ["N", 0.4996, 0.3323, 0.0146], ["N", 0.6676, 0.6674, 0.0137], ["N", 0.8329, 0.9978, 0.0143], ["N", 0.6678, 0.1679, 0.0148], ["N", 0.8319, 0.5009, 0.0133], ["N", 0.9971, 0.8276, 0.0145], ["N", 0.0003, 0.3336, 0.0146], ["Ga", 0.1663, 0.666, 0.0577], ["Ga", 0.3323, 0.0003, 0.0578], ["Ga", 0.1667, 0.1676, 0.0575], ["Ga", 0.3327, 0.4999, 0.0576], ["Ga", 0.4995, 0.8332, 0.0581], ["Ga", 0.5, 0.3331, 0.0577], ["Ga", 0.6676, 0.6669, 0.0573], ["Ga", 0.8332, 0.9996, 0.0578], ["Ga", 0.6672, 0.1673, 0.058], ["Ga", 0.8333, 0.5008, 0.0572], ["Ga", 0.999, 0.8316, 0.0577], ["Ga", 0.0009, 0.3338, 0.0578], ["N", 0.0, 0.5, 0.0721], ["N", 0.1667, 0.8333, 0.0721], ["N", 0.0, 0.0, 0.0721], ["N", 0.1667, 0.3333, 0.0721], ["N", 0.3333, 0.6667, 0.0721], ["N", 0.3333, 0.1667, 0.0721], ["N", 0.5, 0.5, 0.0721], ["N", 0.6667, 0.8333, 0.0721], ["N", 0.5, 0.0, 0.0721], ["N", 0.6667, 0.3333, 0.0721], ["N", 0.8333, 0.6667, 0.0721], ["N", 0.8333, 0.1667, 0.0721], ["Ga", 0.0, 0.5, 0.1156], ["Ga", 0.1667, 0.8333, 0.1156], ["Ga", 0.0, 0.0, 0.1156], ["Ga", 0.1667, 0.3333, 0.1156], ["Ga", 0.3333, 0.6667, 0.1156], ["Ga", 0.3333, 0.1667, 0.1156], ["Ga", 0.5, 0.5, 0.1156], ["Ga", 0.6667, 0.8333, 0.1156], ["Ga", 0.5, 0.0, 0.1156], ["Ga", 0.6667, 0.3333, 0.1156], ["Ga", 0.8333, 0.6667, 0.1156], ["Ga", 0.8333, 0.1667, 0.1156], ["N", 0.1667, 0.6667, 0.1299], ["N", 0.3333, 1.0, 0.1299], ["N", 0.1667, 0.1667, 0.1299], ["N", 0.3333, 0.5, 0.1299], ["N", 0.5, 0.8333, 0.1299], ["N", 0.5, 0.3333, 0.1299], ["N", 0.6667, 0.6667, 0.1299], ["N", 0.8333, 1.0, 0.1299], ["N", 0.6667, 0.1667, 0.1299], ["N", 0.8333, 0.5, 0.1299], ["N", 0.0, 0.8333, 0.1299], ["N", 1.0, 0.3333, 0.1299], ["Ga", 0.1667, 0.6667, 0.1735], ["Ga", 0.3333, 1.0, 0.1735], ["Ga", 0.1667, 0.1667, 0.1735], ["Ga", 0.3333, 0.5, 0.1735], ["Ga", 0.5, 0.8333, 0.1735], ["Ga", 0.5, 0.3333, 0.1735], ["Ga", 0.6667, 0.6667, 0.1735], ["Ga", 0.8333, 1.0, 0.1735], ["Ga", 0.6667, 0.1667, 0.1735], ["Ga", 0.8333, 0.5, 0.1735], ["Ga", 0.0, 0.8333, 0.1735], ["Ga", 1.0, 0.3333, 0.1735], ["N", 0.0, 0.5, 0.1877], ["N", 0.1667, 0.8333, 0.1877], ["N", 0.0, 0.0, 0.1877], ["N", 0.1667, 0.3333, 0.1877], ["N", 0.3333, 0.6667, 0.1877], ["N", 0.3333, 0.1667, 0.1877], ["N", 0.5, 0.5, 0.1877], ["N", 0.6667, 0.8333, 0.1877], ["N", 0.5, 0.0, 0.1877], ["N", 0.6667, 0.3333, 0.1877], ["N", 0.8333, 0.6667, 0.1877], ["N", 0.8333, 0.1667, 0.1877], ["Ga", 0.0, 0.5, 0.2313], ["Ga", 0.1667, 0.8333, 0.2313], ["Ga", 0.0, 0.0, 0.2313], ["Ga", 0.1667, 0.3333, 0.2313], ["Ga", 0.3333, 0.6667, 0.2313], ["Ga", 0.3333, 0.1667, 0.2313], ["Ga", 0.5, 0.5, 0.2313], ["Ga", 0.6667, 0.8333, 0.2313], ["Ga", 0.5, 0.0, 0.2313], ["Ga", 0.6667, 0.3333, 0.2313], ["Ga", 0.8333, 0.6667, 0.2313], ["Ga", 0.8333, 0.1667, 0.2313], ["N", 0.1667, 0.6667, 0.2455], ["N", 0.3333, 1.0, 0.2455], ["N", 0.1667, 0.1667, 0.2455], ["N", 0.3333, 0.5, 0.2455], ["N", 0.5, 0.8333, 0.2455], ["N", 0.5, 0.3333, 0.2455], ["N", 0.6667, 0.6667, 0.2455], ["N", 0.8333, 1.0, 0.2455], ["N", 0.6667, 0.1667, 0.2455], ["N", 0.8333, 0.5, 0.2455], ["N", 0.0, 0.8333, 0.2455], ["N", 1.0, 0.3333, 0.2455], ["H", 0.3333, 1.0, 0.2682], ["H", 0.1667, 0.1667, 0.2682], ["H", 0.3333, 0.5, 0.2682], ["H", 0.5, 0.8333, 0.2682], ["H", 0.6667, 0.6667, 0.2682], ["H", 0.6667, 0.1667, 0.2682], ["H", 0.8333, 0.5, 0.2682], ["H", 0.0, 0.8333, 0.2682], ["H", 1.0, 0.3333, 0.2682], ["O", 0.3085, 0.7718, 0.902], ["Y", 0.8169, 0.9168, 0.6929], ["O", 0.4818, 0.0582, 0.8474], ["Zr", 0.1551, 0.6437, 0.9346], ["O", 0.5022, 0.4917, 0.6673], ["O", 0.2106, 0.02, 0.8491], ["O", 0.6964, 0.3363, 0.7769], ["Y", 0.9944, 0.2518, 0.8265], ["O", 0.6385, 0.8143, 0.6637], ["O", 0.2748, 0.773, 0.7819], ["O", 0.6752, 0.3545, 0.6684], ["O", 0.1667, 0.0203, 0.7796], ["O", 0.9233, 0.0428, 0.7335], ["O", 0.8551, 0.6732, 0.6658], ["Zr", 0.3407, 0.3878, 0.7001], ["O", 0.9984, 0.1674, 0.9082], ["O", 0.4887, 0.0542, 0.9027], ["O", 0.5244, 0.3569, 0.912], ["Zr", 0.7649, 0.8867, 0.8668], ["O", 0.6326, 0.9125, 0.7759], ["O", 0.1681, 0.343, 0.957], ["O", 0.1309, 0.4832, 0.9077], ["O", 0.1159, 0.4775, 0.8394], ["Y", 0.727, 0.4186, 0.8249], ["O", 0.3699, 0.2902, 0.7737], ["O", 0.4055, 0.5292, 0.8435], ["Y", 0.4968, 0.8662, 0.9328], ["O", 0.8562, 0.1705, 0.9607], ["O", 0.0811, 0.559, 0.7207], ["Zr", 0.493, 0.1842, 0.9371], ["O", 0.0076, 0.514, 0.6647], ["O", 0.1506, 0.8063, 0.9594], ["O", 0.6101, 0.5583, 0.7881], ["O", 0.271, 0.267, 0.8896], ["O", 0.3439, 0.794, 0.7242], ["O", 0.1975, 0.2593, 0.8114], ["O", 0.6584, 0.9655, 0.7138], ["Zr", 0.7805, 0.0779, 0.7515], ["Y", 0.2851, 0.9325, 0.7508], ["O", 0.4844, 0.3405, 0.832], ["O", 0.6633, 0.3259, 0.9587], ["Zr", 0.1277, 0.6233, 0.8111], ["O", 0.9568, 0.0554, 0.8509], ["Y", 0.1235, 0.1822, 0.7597], ["O", 0.287, 0.7761, 0.8427], ["O", 0.4279, 0.6093, 0.718], ["O", 0.9325, 0.1885, 0.7818], ["Y", 0.2856, 0.5882, 0.8722], ["Zr", 0.4141, 0.4579, 0.8036], ["O", 0.2372, 0.1797, 0.7172], ["Zr", 0.6661, 0.12, 0.8715], ["Zr", 0.0248, 0.6729, 0.6923], ["O", 0.0128, 0.0034, 0.6655], ["Y", 0.7759, 0.4782, 0.9191], ["O", 0.8242, 0.2606, 0.7275], ["O", 0.3283, 0.6887, 0.9594], ["O", 0.6887, 0.964, 0.9], ["O", 0.324, 0.6668, 0.6635], ["Zr", 0.1821, 0.023, 0.6863], ["O", 0.8414, 0.1744, 0.668], ["O", 0.838, 0.6638, 0.9551], ["Y", 0.0175, 0.3551, 0.6929], ["O", 0.4213, 0.5423, 0.9027], ["Zr", 0.3124, 0.9337, 0.8742], ["O", 0.7871, 0.2595, 0.8408], ["Zr", 0.685, 0.5377, 0.6927], ["O", 0.4849, 0.4947, 0.961], ["O", 0.5261, 0.4052, 0.7218], ["O", 0.1866, 0.3856, 0.7286], ["O", 0.3417, 0.1634, 0.6639], ["O", 0.4926, 0.022, 0.9612], ["Y", 0.8406, 0.9891, 0.9378], ["O", 0.7945, 0.283, 0.9057], ["O", 0.9316, 0.5716, 0.804], ["O", 0.9939, 0.4808, 0.958], ["O", 0.3919, 0.5985, 0.7783], ["O", 0.186, 0.9662, 0.905], ["Zr", 0.3434, 0.3824, 0.9327], ["O", 1.0, 0.967, 0.9609], ["Zr", 0.5218, 0.2705, 0.7545], ["Zr", 0.2982, 0.1342, 0.8116], ["O", 0.4974, 0.9767, 0.6657], ["O", 0.4798, 0.1141, 0.7271], ["O", 0.1121, 0.8612, 0.7179], ["O", 0.1016, 0.4952, 0.7771], ["O", 0.6563, 0.9609, 0.8433], ["Zr", 0.1084, 0.0839, 0.8827], ["O", 0.9988, 0.6571, 0.9106], ["O", 0.1572, 0.8393, 0.6636], ["O", 0.8438, 0.5495, 0.7183], ["O", 0.1888, 0.3441, 0.6677], ["O", 0.7125, 0.478, 0.8709], ["Zr", 0.2628, 0.6015, 0.7449], ["O", 0.649, 0.8484, 0.9602], ["O", 0.4322, 0.0828, 0.7876], ["O", 0.338, 0.1906, 0.9579], ["Y", 0.6452, 0.1596, 0.6912], ["Zr", 0.522, 0.4719, 0.8722], ["Zr", 0.0102, 0.8244, 0.9323], ["O", 0.9112, 0.8945, 0.901], ["Y", 0.9023, 0.459, 0.7559], ["O", 0.6606, 0.6882, 0.8651], ["Zr", 0.9724, 0.3117, 0.9283], ["Y", 0.6028, 0.7018, 0.7563], ["O", 0.7202, 0.7157, 0.7159], ["Zr", 0.4689, 0.7988, 0.6894], ["Y", 0.4816, 0.9199, 0.8098]]}, "definitions": "The barrier for holes is the channel's valence edge less the insulator's, and that for electrons is the insulator's conduction edge less the channel's. By our own rule, the glass's valence edge passes over one filled level for every 20 anions, which in oxides usually puts it 0.2 to 0.7 eV under the highest, and with nitrogen can put it further. Its conduction edge passes over up to as many empty levels that are spread over fewer than ten atoms.", "notes_on_the_results": {"known_limit": "Against 12 measured cases on GaN and SiC, ten of this method's conduction edges were within about 0.8 eV, as often high as low. MgO's was about 3 eV too low, and that of an oxide of Al and Ti 1.5 eV too high. So a change in the barrier for electrons between insulators was no better than predicting none. "}, "run_times": ["r²SCAN and HSE06 on the channel's crystal (4 atoms): 11 s on 16 vCPUs (Intel Xeon).", "melt, quench and vibrations of the glass with PET-MAD, 6 runs (98 atoms): 1,517 to 1,562 s each on 4 vCPUs (AMD EPYC).", "r²SCAN relaxation of the glass in the DFT code, 6 runs (98 atoms): 111 to 409 s each on 16 vCPUs (AMD EPYC).", "levels of the glass in the DFT code, once with HSE06 and twice with dielectric-dependent PBE0, 6 runs (98 atoms): 197 to 481 s each on 16 vCPUs (AMD EPYC, Intel Xeon).", "melt and quench of the insulator on the channel with PET-MAD, 10 runs (275 atoms): 709 to 1,829 s each on 16 vCPUs (AMD EPYC, Intel Xeon).", "r²SCAN relaxation of the stack in the DFT code, 10 runs (365 atoms): 313 to 678 s each on 16 vCPUs (AMD EPYC, Intel Xeon)."]}